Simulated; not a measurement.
{"material": "amorphous Hf₀.₆Si₀.₄O₂ on GaSb", "family": "amorphous insulators on silicon, germanium and other cubic channels", "design": {"channel": "GaSb", "host": "Hf", "guest": "Si", "share": 0.4, "nitrogen": 0}, "what": "one periodic stack of amorphous Hf₀.₆Si₀.₄O₂ and GaSb(001), with two interfaces", "formula": "Ga48Hf32O118Sb40Si21", "method": "A stack is periodic, with two abrupt interfaces on GaSb(001), and has no native oxide, interlayer, hydrogen or fixed charge. Both of the channel's faces end in Ga. The insulator has just enough extra anions to take the electrons of the faces' cut bonds. The insulator was melted and quenched between the faces by the learned potential PET-MAD, with every mass set to 25 u, under restraints that keep the channel whole, its back bonds free of anions, the anions apart and the film unpolarised. Then r²SCAN relaxed it for up to about eight steps at one k-point, with the channel's inner planes held, and lined up the two sides by the potentials at their atoms. The insulator's edges are medians over 6 cells of the glass alone, which PET-MAD quenched and r²SCAN relaxed. They are from PBE0 with 1/ε∞ of exact exchange, in one snapshot of PET-MAD's zero-point and 300 K vibrations. The channel's edges are HSE06's at r²SCAN's lattice, with the valence edge raised as spin–orbit coupling raises r²SCAN's. The code is our DFT code, but for the channel's lattice and spin–orbit shift and the glass's ε∞, which are VASP's.", "check_against_measurements": {"summary": "This method failed its check, against internal photoemission from one group on 12 channels and photoemission from seven groups on silicon. Between channels, a change in the insulator's conduction edge over the channel's valence edge was 0.68 eV off (root mean square), where 0.5 was allowed and predicting no change gives 0.70. A change of insulator was 0.69 eV off for electrons, against 0.64, and 0.87 for holes, against 0.92. Without silica, both were about twice as far off as predicting no change. Against internal photoemission, the conduction edges of insulators other than silica lay 0.5 eV too low on silicon, on average, and 0.5 eV too high on germanium. Barriers for holes were 0.7 eV too high on average, and Al₂O₃'s and HfO₂'s on silicon 0.9 to 2.3 eV too high. Nine of the alloy channels weren't compared, SiGe among them. The channel's gap, which the barrier for electrons subtracts, is unchecked, as are the density, the permittivity and the bonds.", "properties": {}}, "caveats": ["The potential feels no long-range field, and it sets where the ions near the interface end up, and so the interface's dipole. Melting eight pairs again in r²SCAN moved their mean barriers by up to 0.7 eV, and the standard errors leave that out.", "A stack has a gap if r²SCAN gives it over 0.3 eV at its one k-point. The others are averaged in, and the mean is unsound if they are the majority.", "By our own rule, a cell is partly crystallised if its cations' strongest Bragg peak is over half a perfect crystal's. Glassy ones have 0.15 to 0.4 of it, and some lie between.", "The hybrid's gaps of these glasses can miss those of real films by about 2 eV either way. Silica's is 9.9 eV against a measured 8.9 (Afanas'ev and Stesmans, 2000)."], "this_stack": {"electron_barrier_ev": 2.283, "hole_barrier_ev": 4.574, "r2scan_gap_at_one_k_point_ev": 1.087}, "mean_of_all_stacks": {"electron_barrier_ev": 2.947, "hole_barrier_ev": 3.909, "percent_with_a_gap": 100.0}, "partly_crystallised": false, "strongest_bragg_peak_of_the_cations": 0.182, "mean_atom_of_the_channel_faces": {"bonds_to_insulator_anions": 2.0, "bonds_to_insulator_cations": 0.062, "bonds_along_the_face": 0.0, "share_with_under_four_bonds": 0.062}, "largest_force_left_ev_angstrom": 0.047, "quench_ps": 13.8, "structure_from_learned_potential": {"lattice_angstrom": [[12.272, 0.0, 0.0], [0.0, 12.272, 0.0], [0.0, 0.0, 33.23]], "sites_fractional": [["Ga", 0.9577, 0.933, 0.4707], ["Ga", 0.2459, 0.2718, 0.4763], ["Ga", 0.9793, 0.512, 0.4603], ["Ga", 0.2647, 0.7351, 0.4582], ["Ga", 0.5314, 0.0344, 0.456], ["Ga", 0.7511, 0.2095, 0.4595], ["Ga", 0.5484, 0.5423, 0.4596], ["Ga", 0.7432, 0.7579, 0.4577], ["Sb", 0.1213, 0.3803, 0.4223], ["Sb", 0.3627, 0.1363, 0.4229], ["Sb", 0.1174, 0.8593, 0.4205], ["Sb", 0.386, 0.6143, 0.4128], ["Sb", 0.6406, 0.3743, 0.4205], ["Sb", 0.8907, 0.1025, 0.4169], ["Sb", 0.6219, 0.8817, 0.4118], ["Sb", 0.8655, 0.6317, 0.4116], ["Ga", 0.0029, 0.2485, 0.3723], ["Ga", 0.246, 0.0002, 0.3746], ["Ga", 0.0, 0.751, 0.3684], ["Ga", 0.247, 0.4954, 0.3704], ["Ga", 0.4982, 0.2533, 0.3744], ["Ga", 0.7535, 0.0017, 0.3684], ["Ga", 0.4992, 0.7502, 0.3684], ["Ga", 0.746, 0.4955, 0.3686], ["Sb", 0.125, 0.125, 0.3231], ["Sb", 0.375, 0.375, 0.3231], ["Sb", 0.125, 0.625, 0.3231], ["Sb", 0.375, 0.875, 0.3231], ["Sb", 0.625, 0.125, 0.3231], ["Sb", 0.875, 0.375, 0.3231], ["Sb", 0.625, 0.625, 0.3231], ["Sb", 0.875, 0.875, 0.3231], ["Ga", 0.0, 0.0, 0.277], ["Ga", 0.25, 0.25, 0.277], ["Ga", 0.0, 0.5, 0.277], ["Ga", 0.25, 0.75, 0.277], ["Ga", 0.5, 0.0, 0.277], ["Ga", 0.75, 0.25, 0.277], ["Ga", 0.5, 0.5, 0.277], ["Ga", 0.75, 0.75, 0.277], ["Sb", 0.125, 0.375, 0.2308], ["Sb", 0.375, 0.125, 0.2308], ["Sb", 0.125, 0.875, 0.2308], ["Sb", 0.375, 0.625, 0.2308], ["Sb", 0.625, 0.375, 0.2308], ["Sb", 0.875, 0.125, 0.2308], ["Sb", 0.625, 0.875, 0.2308], ["Sb", 0.875, 0.625, 0.2308], ["Ga", 0.0, 0.25, 0.1847], ["Ga", 0.25, 0.0, 0.1847], ["Ga", 0.0, 0.75, 0.1847], ["Ga", 0.25, 0.5, 0.1847], ["Ga", 0.5, 0.25, 0.1847], ["Ga", 0.75, 0.0, 0.1847], ["Ga", 0.5, 0.75, 0.1847], ["Ga", 0.75, 0.5, 0.1847], ["Sb", 0.125, 0.125, 0.1385], ["Sb", 0.375, 0.375, 0.1385], ["Sb", 0.125, 0.625, 0.1385], ["Sb", 0.375, 0.875, 0.1385], ["Sb", 0.625, 0.125, 0.1385], ["Sb", 0.875, 0.375, 0.1385], ["Sb", 0.625, 0.625, 0.1385], ["Sb", 0.875, 0.875, 0.1385], ["Ga", 0.0012, 0.0008, 0.0918], ["Ga", 0.2548, 0.2425, 0.0883], ["Ga", 0.0051, 0.4979, 0.0946], ["Ga", 0.2505, 0.751, 0.0917], ["Ga", 0.4992, 0.007, 0.087], ["Ga", 0.752, 0.2434, 0.0938], ["Ga", 0.4931, 0.5069, 0.0939], ["Ga", 0.7515, 0.751, 0.0908], ["Sb", 0.122, 0.3754, 0.0458], ["Sb", 0.3758, 0.1309, 0.0328], ["Sb", 0.1302, 0.8802, 0.0457], ["Sb", 0.373, 0.6272, 0.0453], ["Sb", 0.6236, 0.3772, 0.0548], ["Sb", 0.8721, 0.1202, 0.0464], ["Sb", 0.6436, 0.8897, 0.0428], ["Sb", 0.8934, 0.6276, 0.0492], ["Ga", 0.9601, 0.2791, 0.005], ["Ga", 0.2554, 0.9687, 0.9876], ["Ga", 0.0219, 0.7456, 0.9993], ["Ga", 0.2595, 0.4828, 0.9984], ["Ga", 0.4852, 0.3132, 0.9982], ["Ga", 0.7636, 0.0155, 0.9854], ["Ga", 0.4966, 0.7746, 0.0058], ["Ga", 0.7722, 0.4841, 0.0141], ["O", 0.7462, 0.4511, 0.9069], ["Si", 0.7855, 0.1401, 0.5485], ["O", 0.7312, 0.6746, 0.9127], ["Hf", 0.6202, 0.9568, 0.5602], ["O", 0.2408, 0.6577, 0.5063], ["O", 0.9072, 0.5127, 0.8327], ["Hf", 0.1257, 0.954, 0.8967], ["O", 0.0796, 0.1205, 0.8935], ["O", 0.4045, 0.5356, 0.6516], ["O", 0.9994, 0.62, 0.906], ["Si", 0.4343, 0.4017, 0.5298], ["Hf", 0.1237, 0.0747, 0.5402], ["O", 0.3712, 0.4789, 0.8582], ["O", 0.7587, 0.2395, 0.8935], ["O", 0.6907, 0.476, 0.8206], ["O", 0.1875, 0.473, 0.6996], ["O", 0.8537, 0.5554, 0.6979], ["Hf", 0.4042, 0.491, 0.9211], ["O", 0.8727, 0.0037, 0.6888], ["O", 0.9155, 0.8955, 0.7789], ["Hf", 0.3882, 0.5015, 0.796], ["Hf", 0.7854, 0.3696, 0.8548], ["O", 0.883, 0.4769, 0.584], ["Hf", 0.6338, 0.8232, 0.9066], ["Si", 0.4315, 0.8387, 0.7047], ["O", 0.8073, 0.3809, 0.7417], ["O", 0.8024, 0.3658, 0.6624], ["Hf", 0.9607, 0.0037, 0.7391], ["O", 0.4892, 0.1788, 0.5992], ["O", 0.223, 0.4885, 0.9436], ["Hf", 0.5036, 0.056, 0.6376], ["O", 0.6501, 0.1422, 0.5532], ["O", 0.5531, 0.5452, 0.9115], ["O", 0.1205, 0.0233, 0.7216], ["Hf", 0.7593, 0.0586, 0.9037], ["Si", 0.8685, 0.5705, 0.5495], ["O", 0.8906, 0.7314, 0.8419], ["O", 0.8239, 0.6386, 0.7767], ["O", 0.5627, 0.3271, 0.9508], ["O", 0.3389, 0.6464, 0.9213], ["Si", 0.9182, 0.6334, 0.8111], ["O", 0.5239, 0.9769, 0.5092], ["Hf", 0.0415, 0.4142, 0.8219], ["O", 0.9684, 0.1278, 0.7764], ["O", 0.1921, 0.7778, 0.8823], ["Si", 0.6776, 0.5554, 0.9266], ["O", 0.4983, 0.3794, 0.7858], ["O", 0.5123, 0.295, 0.5313], ["O", 0.0094, 0.8547, 0.6901], ["O", 0.3446, 0.8574, 0.4694], ["O", 0.5348, 0.9013, 0.7253], ["O", 0.5895, 0.3768, 0.7034], ["O", 0.4088, 0.4293, 0.5775], ["O", 0.372, 0.8504, 0.9866], ["O", 0.2423, 0.1301, 0.6734], ["Si", 0.488, 0.7498, 0.8258], ["O", 0.8563, 0.0663, 0.8504], ["O", 0.6356, 0.5463, 0.7491], ["O", 0.9917, 0.8649, 0.8939], ["O", 0.3095, 0.1735, 0.8659], ["O", 0.3706, 0.7464, 0.8465], ["O", 0.4326, 0.1105, 0.9197], ["O", 0.639, 0.636, 0.6771], ["Hf", 0.3286, 0.8581, 0.6175], ["O", 0.4662, 0.9008, 0.5795], ["O", 0.6677, 0.7669, 0.762], ["O", 0.4712, 0.1231, 0.8102], ["O", 0.2481, 0.5853, 0.7906], ["Hf", 0.2863, 0.6001, 0.6955], ["O", 0.3923, 0.5195, 0.7327], ["O", 0.1238, 0.269, 0.8324], ["O", 0.7371, 0.5773, 0.5433], ["O", 0.5308, 0.7566, 0.9493], ["O", 0.6298, 0.6662, 0.4792], ["O", 0.6663, 0.9486, 0.9405], ["Hf", 0.2599, 0.3458, 0.8566], ["O", 0.2758, 0.1373, 0.7569], ["Si", 0.6003, 0.8805, 0.7662], ["Hf", 0.6612, 0.3774, 0.7675], ["O", 0.4817, 0.8881, 0.8895], ["O", 0.187, 0.9342, 0.6424], ["Si", 0.3158, 0.6909, 0.5437], ["Hf", 0.8034, 0.3501, 0.6049], ["O", 0.7053, 0.1466, 0.9624], ["O", 0.4942, 0.6368, 0.7994], ["O", 0.8082, 0.7984, 0.681], ["O", 0.4475, 0.8873, 0.6588], ["O", 0.4168, 0.2576, 0.7154], ["O", 0.1346, 0.2568, 0.7187], ["Hf", 0.4352, 0.0388, 0.8652], ["Si", 0.5455, 0.2497, 0.707], ["O", 0.7086, 0.2691, 0.8141], ["O", 0.2561, 0.7435, 0.6584], ["O", 0.3165, 0.8869, 0.721], ["O", 0.0412, 0.6399, 0.7932], ["Hf", 0.8718, 0.8535, 0.5567], ["O", 0.0015, 0.9591, 0.5262], ["O", 0.1345, 0.6944, 0.9671], ["O", 0.3591, 0.3277, 0.909], ["Hf", 0.7171, 0.2991, 0.9478], ["O", 0.6881, 0.5411, 0.9741], ["Si", 0.2201, 0.0636, 0.6327], ["Si", 0.259, 0.8182, 0.8424], ["Hf", 0.3763, 0.8046, 0.9283], ["O", 0.7886, 0.005, 0.549], ["O", 0.8444, 0.2014, 0.5858], ["O", 0.2679, 0.9322, 0.9308], ["Hf", 0.3954, 0.236, 0.7735], ["O", 0.1081, 0.0252, 0.9578], ["Hf", 0.7592, 0.6761, 0.7123], ["Si", 0.1937, 0.1391, 0.7194], ["O", 0.6256, 0.1399, 0.4647], ["O", 0.1482, 0.467, 0.8627], ["O", 0.1943, 0.792, 0.8011], ["O", 0.2628, 0.0146, 0.5293], ["O", 0.6732, 0.9838, 0.7791], ["O", 0.9268, 0.3027, 0.8411], ["Hf", 0.9094, 0.9072, 0.8387], ["O", 0.6076, 0.061, 0.8623], ["O", 0.2313, 0.192, 0.9432], ["O", 0.5037, 0.5092, 0.5129], ["Si", 0.1627, 0.677, 0.779], ["O", 0.2721, 0.8097, 0.5624], ["Hf", 0.6691, 0.6279, 0.8012], ["Si", 0.3367, 0.1979, 0.914], ["O", 0.1737, 0.7006, 0.7302], ["Si", 0.895, 0.888, 0.665], ["Si", 0.5714, 0.2423, 0.5702], ["O", 0.9069, 0.6962, 0.5592], ["Hf", 0.531, 0.5379, 0.6983], ["O", 0.3297, 0.3733, 0.5028], ["O", 0.5986, 0.2151, 0.7518], ["O", 0.3, 0.3523, 0.7985], ["O", 0.6499, 0.3329, 0.5906], ["O", 0.867, 0.0231, 0.9434], ["O", 0.1427, 0.2003, 0.5066], ["Si", 0.1015, 0.3856, 0.7192], ["O", 0.0212, 0.2388, 0.9573], ["O", 0.8363, 0.3605, 0.9869], ["Si", 0.8627, 0.4239, 0.7002], ["O", 0.0756, 0.4203, 0.7653], ["O", 0.6043, 0.7315, 0.849], ["O", 0.9069, 0.7747, 0.9665], ["O", 0.1406, 0.1104, 0.5987], ["O", 0.3982, 0.4318, 0.9814], ["Si", 0.42, 0.5433, 0.6019], ["Hf", 0.6364, 0.1209, 0.8072], ["O", 0.2874, 0.9454, 0.8508], ["Hf", 0.0063, 0.1486, 0.8339], ["O", 0.9892, 0.3911, 0.6943], ["O", 0.8217, 0.2033, 0.5086], ["O", 0.5333, 0.6033, 0.5924], ["O", 0.3396, 0.0299, 0.6156], ["O", 0.936, 0.5247, 0.5107], ["Hf", 0.8944, 0.7374, 0.9107], ["Hf", 0.1717, 0.8509, 0.6964], ["O", 0.7762, 0.8821, 0.8795], ["O", 0.5736, 0.1568, 0.6759], ["O", 0.8466, 0.8379, 0.49], ["O", 0.0583, 0.9862, 0.8381], ["O", 0.6347, 0.9964, 0.6167], ["Hf", 0.3799, 0.9064, 0.5228], ["O", 0.4387, 0.7282, 0.5296], ["O", 0.5023, 0.8617, 0.8003], ["Si", 0.1031, 0.1499, 0.941], ["O", 0.9004, 0.8868, 0.6156], ["Hf", 0.6016, 0.6607, 0.542], ["Hf", 0.1581, 0.6204, 0.917], ["O", 0.4324, 0.7059, 0.7071], ["O", 0.319, 0.6172, 0.5843], ["O", 0.6909, 0.8076, 0.5543]]}, "structure_after_r2scan": {"lattice_angstrom": [[12.272, 0.0, 0.0], [0.0, 12.272, 0.0], [0.0, 0.0, 33.23]], "sites_fractional": [["Ga", 0.9568, 0.9291, 0.4698], ["Ga", 0.2452, 0.2692, 0.4742], ["Ga", 0.9804, 0.5088, 0.4589], ["Ga", 0.266, 0.733, 0.4561], ["Ga", 0.5325, 0.035, 0.4546], ["Ga", 0.7522, 0.2058, 0.4574], ["Ga", 0.547, 0.5394, 0.4587], ["Ga", 0.743, 0.754, 0.4568], ["Sb", 0.1218, 0.3791, 0.4214], ["Sb", 0.3629, 0.1349, 0.4226], ["Sb", 0.1169, 0.8563, 0.4207], ["Sb", 0.3877, 0.6122, 0.4116], ["Sb", 0.6431, 0.374, 0.4207], ["Sb", 0.8926, 0.0977, 0.4161], ["Sb", 0.6225, 0.8807, 0.4118], ["Sb", 0.8661, 0.6291, 0.411], ["Ga", 0.0025, 0.248, 0.3715], ["Ga", 0.2453, 0.9996, 0.3745], ["Ga", 0.9998, 0.7505, 0.3679], ["Ga", 0.2469, 0.495, 0.3695], ["Ga", 0.499, 0.2536, 0.3745], ["Ga", 0.7529, 0.0001, 0.3677], ["Ga", 0.4996, 0.7503, 0.3678], ["Ga", 0.7449, 0.4943, 0.3679], ["Sb", 0.125, 0.125, 0.3231], ["Sb", 0.375, 0.375, 0.3231], ["Sb", 0.125, 0.625, 0.3231], ["Sb", 0.375, 0.875, 0.3231], ["Sb", 0.625, 0.125, 0.3231], ["Sb", 0.875, 0.375, 0.3231], ["Sb", 0.625, 0.625, 0.3231], ["Sb", 0.875, 0.875, 0.3231], ["Ga", 0.0, 0.0, 0.277], ["Ga", 0.25, 0.25, 0.277], ["Ga", 0.0, 0.5, 0.277], ["Ga", 0.25, 0.75, 0.277], ["Ga", 0.5, 0.0, 0.277], ["Ga", 0.75, 0.25, 0.277], ["Ga", 0.5, 0.5, 0.277], ["Ga", 0.75, 0.75, 0.277], ["Sb", 0.125, 0.375, 0.2308], ["Sb", 0.375, 0.125, 0.2308], ["Sb", 0.125, 0.875, 0.2308], ["Sb", 0.375, 0.625, 0.2308], ["Sb", 0.625, 0.375, 0.2308], ["Sb", 0.875, 0.125, 0.2308], ["Sb", 0.625, 0.875, 0.2308], ["Sb", 0.875, 0.625, 0.2308], ["Ga", 0.0, 0.25, 0.1847], ["Ga", 0.25, 0.0, 0.1847], ["Ga", 0.0, 0.75, 0.1847], ["Ga", 0.25, 0.5, 0.1847], ["Ga", 0.5, 0.25, 0.1847], ["Ga", 0.75, 0.0, 0.1847], ["Ga", 0.5, 0.75, 0.1847], ["Ga", 0.75, 0.5, 0.1847], ["Sb", 0.125, 0.125, 0.1385], ["Sb", 0.375, 0.375, 0.1385], ["Sb", 0.125, 0.625, 0.1385], ["Sb", 0.375, 0.875, 0.1385], ["Sb", 0.625, 0.125, 0.1385], ["Sb", 0.875, 0.375, 0.1385], ["Sb", 0.625, 0.625, 0.1385], ["Sb", 0.875, 0.875, 0.1385], ["Ga", 0.9996, 0.0032, 0.0919], ["Ga", 0.2521, 0.2428, 0.0881], ["Ga", 0.0042, 0.4985, 0.0944], ["Ga", 0.2473, 0.7538, 0.0914], ["Ga", 0.5, 0.0069, 0.087], ["Ga", 0.7503, 0.2438, 0.0938], ["Ga", 0.4914, 0.508, 0.094], ["Ga", 0.7515, 0.7514, 0.0909], ["Sb", 0.1176, 0.3741, 0.0448], ["Sb", 0.3746, 0.1311, 0.0327], ["Sb", 0.1244, 0.8813, 0.0446], ["Sb", 0.3695, 0.6274, 0.0448], ["Sb", 0.6183, 0.3754, 0.0543], ["Sb", 0.8683, 0.12, 0.0456], ["Sb", 0.6423, 0.8878, 0.0413], ["Sb", 0.8888, 0.6254, 0.0485], ["Ga", 0.9541, 0.2802, 0.0045], ["Ga", 0.2591, 0.9666, 0.9892], ["Ga", 0.0108, 0.7482, 0.9992], ["Ga", 0.2553, 0.4837, 0.9991], ["Ga", 0.4807, 0.313, 0.9972], ["Ga", 0.7576, 0.0154, 0.9851], ["Ga", 0.4925, 0.7725, 0.0058], ["Ga", 0.7648, 0.4832, 0.0137], ["O", 0.7354, 0.45, 0.9048], ["Si", 0.787, 0.1345, 0.5466], ["O", 0.7199, 0.672, 0.9118], ["Hf", 0.6203, 0.9539, 0.559], ["O", 0.2442, 0.6551, 0.5042], ["O", 0.9024, 0.5114, 0.8301], ["Hf", 0.1123, 0.9512, 0.8977], ["O", 0.0694, 0.1205, 0.8919], ["O", 0.3982, 0.5319, 0.6497], ["O", 0.9915, 0.6189, 0.9054], ["Si", 0.4328, 0.3988, 0.5282], ["Hf", 0.1213, 0.0713, 0.5381], ["O", 0.3603, 0.4748, 0.8574], ["O", 0.7487, 0.2382, 0.8922], ["O", 0.6841, 0.4751, 0.8187], ["O", 0.1759, 0.4696, 0.697], ["O", 0.8436, 0.5486, 0.6957], ["Hf", 0.3912, 0.4906, 0.9206], ["O", 0.8657, 0.9993, 0.6874], ["O", 0.908, 0.8932, 0.778], ["Hf", 0.3757, 0.502, 0.7957], ["Hf", 0.7744, 0.3649, 0.8533], ["O", 0.8808, 0.4715, 0.5827], ["Hf", 0.6237, 0.823, 0.9058], ["Si", 0.4275, 0.8355, 0.7019], ["O", 0.795, 0.3757, 0.7397], ["O", 0.7938, 0.3589, 0.6602], ["Hf", 0.9537, 0.9993, 0.7378], ["O", 0.4883, 0.172, 0.5945], ["O", 0.2147, 0.494, 0.9444], ["Hf", 0.499, 0.0531, 0.6343], ["O", 0.6515, 0.1385, 0.5501], ["O", 0.5414, 0.5433, 0.9113], ["O", 0.1151, 0.0205, 0.7216], ["Hf", 0.7502, 0.0573, 0.903], ["Si", 0.8684, 0.5651, 0.5479], ["O", 0.8753, 0.7266, 0.8402], ["O", 0.8155, 0.6341, 0.7743], ["O", 0.5565, 0.3235, 0.9495], ["O", 0.3302, 0.6489, 0.92], ["Si", 0.9098, 0.632, 0.8088], ["O", 0.526, 0.9749, 0.5079], ["Hf", 0.0318, 0.4075, 0.8203], ["O", 0.9598, 0.1236, 0.7748], ["O", 0.1824, 0.7809, 0.8808], ["Si", 0.6668, 0.5528, 0.9257], ["O", 0.4886, 0.3844, 0.7843], ["O", 0.5124, 0.2927, 0.528], ["O", 0.0049, 0.8529, 0.6898], ["O", 0.3458, 0.8551, 0.468], ["O", 0.5312, 0.8968, 0.7225], ["O", 0.5782, 0.3797, 0.7018], ["O", 0.4086, 0.423, 0.5764], ["O", 0.3689, 0.8513, 0.9868], ["O", 0.2289, 0.1308, 0.6721], ["Si", 0.4786, 0.7491, 0.8239], ["O", 0.8473, 0.0636, 0.8491], ["O", 0.6263, 0.5479, 0.7481], ["O", 0.98, 0.8595, 0.8925], ["O", 0.2964, 0.1711, 0.8665], ["O", 0.3612, 0.7471, 0.8445], ["O", 0.4219, 0.1108, 0.9199], ["O", 0.6313, 0.637, 0.6761], ["Hf", 0.3226, 0.8596, 0.6152], ["O", 0.4625, 0.9072, 0.579], ["O", 0.6622, 0.766, 0.7612], ["O", 0.46, 0.1268, 0.8104], ["O", 0.2355, 0.5861, 0.7927], ["Hf", 0.2757, 0.5951, 0.6925], ["O", 0.3773, 0.5232, 0.732], ["O", 0.1148, 0.2633, 0.829], ["O", 0.7372, 0.5725, 0.5412], ["O", 0.5229, 0.7567, 0.9487], ["O", 0.6276, 0.6635, 0.4784], ["O", 0.6558, 0.949, 0.939], ["Hf", 0.2493, 0.3407, 0.8553], ["O", 0.2732, 0.1336, 0.7548], ["Si", 0.5931, 0.8786, 0.7643], ["Hf", 0.6493, 0.378, 0.7657], ["O", 0.4723, 0.8891, 0.8889], ["O", 0.1808, 0.9335, 0.6412], ["Si", 0.3171, 0.6885, 0.5418], ["Hf", 0.8011, 0.3444, 0.6028], ["O", 0.7015, 0.1471, 0.9618], ["O", 0.4853, 0.6348, 0.7983], ["O", 0.8061, 0.7926, 0.6805], ["O", 0.4433, 0.8824, 0.656], ["O", 0.402, 0.2671, 0.7132], ["O", 0.1279, 0.2551, 0.72], ["Hf", 0.4247, 0.0399, 0.8652], ["Si", 0.5302, 0.2542, 0.7044], ["O", 0.6952, 0.2679, 0.8123], ["O", 0.2498, 0.7427, 0.6565], ["O", 0.3135, 0.885, 0.7185], ["O", 0.0302, 0.6493, 0.7899], ["Hf", 0.8712, 0.8474, 0.5552], ["O", 0.0012, 0.9534, 0.5254], ["O", 0.1251, 0.7035, 0.9659], ["O", 0.3428, 0.3263, 0.9095], ["Hf", 0.7109, 0.2993, 0.947], ["O", 0.6803, 0.5375, 0.973], ["Si", 0.2118, 0.0635, 0.6314], ["Si", 0.2504, 0.8209, 0.8411], ["Hf", 0.3691, 0.8059, 0.9283], ["O", 0.7886, 0.9999, 0.5483], ["O", 0.8444, 0.1967, 0.5841], ["O", 0.2583, 0.9311, 0.9318], ["Hf", 0.3882, 0.2378, 0.7712], ["O", 0.0892, 0.0205, 0.9552], ["Hf", 0.7533, 0.6713, 0.7113], ["Si", 0.1864, 0.1369, 0.7188], ["O", 0.6209, 0.1466, 0.4625], ["O", 0.137, 0.4581, 0.8614], ["O", 0.1871, 0.7949, 0.7994], ["O", 0.2603, 0.0091, 0.5294], ["O", 0.6618, 0.9847, 0.7773], ["O", 0.9158, 0.2983, 0.8394], ["Hf", 0.8993, 0.9039, 0.838], ["O", 0.5978, 0.0606, 0.8611], ["O", 0.2185, 0.185, 0.9439], ["O", 0.501, 0.5075, 0.5121], ["Si", 0.1548, 0.6788, 0.778], ["O", 0.2721, 0.8062, 0.5608], ["Hf", 0.6615, 0.6275, 0.8006], ["Si", 0.3231, 0.1959, 0.9147], ["O", 0.1712, 0.6978, 0.7291], ["Si", 0.8907, 0.8837, 0.664], ["Si", 0.5712, 0.2377, 0.5663], ["O", 0.9065, 0.6905, 0.5583], ["Hf", 0.5209, 0.5441, 0.6978], ["O", 0.3274, 0.3707, 0.5018], ["O", 0.5788, 0.2165, 0.75], ["O", 0.2913, 0.3506, 0.7972], ["O", 0.6487, 0.3279, 0.5876], ["O", 0.8581, 0.0192, 0.9419], ["O", 0.1427, 0.1948, 0.5042], ["Si", 0.0917, 0.3829, 0.7183], ["O", 0.0091, 0.2369, 0.9561], ["O", 0.83, 0.3606, 0.986], ["Si", 0.8526, 0.4172, 0.6982], ["O", 0.067, 0.4235, 0.7637], ["O", 0.594, 0.7316, 0.8476], ["O", 0.896, 0.7715, 0.9654], ["O", 0.1344, 0.1086, 0.5966], ["O", 0.3914, 0.4301, 0.9803], ["Si", 0.4184, 0.5383, 0.6001], ["Hf", 0.6236, 0.1202, 0.8063], ["O", 0.2813, 0.9471, 0.8496], ["Hf", 0.9973, 0.1438, 0.8324], ["O", 0.979, 0.3827, 0.6935], ["O", 0.8247, 0.1944, 0.5065], ["O", 0.5328, 0.597, 0.5911], ["O", 0.333, 0.0314, 0.6155], ["O", 0.9368, 0.5199, 0.5094], ["Hf", 0.8836, 0.7329, 0.9099], ["Hf", 0.1679, 0.8488, 0.695], ["O", 0.7655, 0.8805, 0.878], ["O", 0.5558, 0.1588, 0.6739], ["O", 0.8463, 0.8334, 0.4893], ["O", 0.0485, 0.9824, 0.8379], ["O", 0.6339, 0.997, 0.6154], ["Hf", 0.381, 0.9056, 0.5207], ["O", 0.4407, 0.7292, 0.5295], ["O", 0.4936, 0.8594, 0.7976], ["Si", 0.0888, 0.1461, 0.9399], ["O", 0.8985, 0.8807, 0.615], ["Hf", 0.6024, 0.6566, 0.5408], ["Hf", 0.1495, 0.6253, 0.9174], ["O", 0.4277, 0.7027, 0.7044], ["O", 0.3186, 0.6117, 0.5817], ["O", 0.6902, 0.8039, 0.5535]]}, "definitions": "The barrier for holes is the channel's valence edge less the insulator's, and that for electrons is the insulator's conduction edge less the channel's. By our own rule, the glass's valence edge passes over one filled level for every 20 anions, which in oxides usually puts it 0.2 to 0.7 eV under the highest, and with nitrogen can put it further. Its conduction edge passes over up to as many empty levels that are spread over fewer than ten atoms.", "run_times": ["r²SCAN and HSE06 on the channel's crystal in our DFT code (8 atoms): 64 s on 16 vCPUs (AMD EPYC).", "melt, quench and vibrations of the glass with PET-MAD, 6 runs (105 atoms): 1,187 to 1,259 s each on 4 vCPUs (Intel Xeon).", "r²SCAN relaxation of the glass in our DFT code, 6 runs (105 atoms): 178 to 429 s each on 16 vCPUs (AMD EPYC, Intel Xeon).", "levels of the glass in our DFT code, once with HSE06 and twice with dielectric-dependent PBE0, 6 runs (105 atoms): 356 to 573 s each on 16 vCPUs (AMD EPYC, Intel Xeon).", "melt and quench of the insulator on the channel with PET-MAD, 10 runs (259 atoms): 1,084 to 1,282 s each on 16 vCPUs (AMD EPYC).", "r²SCAN relaxation of the stack in our DFT code, 10 runs (259 atoms): 357 to 1,014 s each on 16 vCPUs (AMD EPYC, Intel Xeon)."]}